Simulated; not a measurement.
{"material": "amorphous Ge₁₆Se₇₅S₉", "nominal_atomic_percent": {"Ge": 16.0, "S": 9.0, "Se": 75.0}, "how_its_cells_were_made": "A learned potential (a NEP) cooled 6 melts of about 100 atoms (starting temperature 1200 K) at 0.7 K/ps, under 0.3 GPa, and another, PET-MAD, annealed them. VASP, in r²SCAN+rVV10 without spin, then relaxed each glass's atoms and volume at 0 K. The melts were cooled under a load, which was chosen to bring six trial glasses near their measured densities. So fast a quench leaves more disorder than a real glass has, and the composition may really crystallise or unmix.", "cell": "Number 1 of 6. One cell's values scatter about the glass's.", "atoms_in_the_cell": {"Ge": 16, "S": 9, "Se": 75}, "structure": {"method": "A learned potential's quench, last relaxed in r²SCAN+rVV10 by our DFT code.", "cubic_cell_side_angstrom": 14.642, "positions_angstrom": {"Ge": [[13.16, 2.52, 0.85], [14.17, 10.91, 3.91], [13.04, 3.71, 3.66], [9.84, 0.06, 8.98], [8.38, 13.35, 0.49], [2.89, 4.73, 11.53], [5.42, 7.61, 6.83], [5.35, 10.05, 8.5], [5.25, 12.15, 0.86], [6.64, 6.3, 3.9], [0.92, 8.22, 3.46], [8.23, 6.29, 0.83], [0.09, 10.97, 10.86], [2.64, 12.3, 9.06], [9.59, 12.89, 11.87], [7.1, 13.7, 3.79]], "S": [[11.15, 13.58, 10.42], [11.91, 2.04, 2.65], [3.84, 8.41, 8.17], [2.14, 7.2, 1.86], [10.7, 14.48, 6.91], [12.66, 12.11, 1.06], [10.98, 6.8, 10.0], [6.17, 4.46, 2.68], [1.89, 1.71, 0.35]], "Se": [[3.17, 14.33, 3.0], [12.39, 6.57, 0.21], [3.11, 7.05, 12.12], [9.08, 14.21, 2.57], [5.8, 1.04, 3.97], [12.8, 0.35, 7.38], [6.29, 10.33, 14.36], [8.06, 5.91, 5.79], [10.28, 2.12, 10.07], [4.68, 12.22, 7.86], [13.42, 8.99, 2.75], [6.44, 5.55, 7.45], [12.18, 5.89, 6.51], [14.13, 12.88, 2.54], [13.93, 12.33, 9.07], [1.79, 10.23, 4.34], [10.12, 14.17, 13.79], [14.56, 0.77, 0.01], [5.72, 11.88, 3.18], [0.67, 4.1, 12.17], [3.14, 9.84, 14.15], [2.42, 14.47, 9.99], [7.92, 12.87, 5.88], [6.25, 10.15, 10.68], [9.52, 5.43, 10.87], [3.22, 0.49, 6.4], [2.26, 1.85, 2.49], [11.16, 12.24, 4.27], [9.61, 8.33, 8.99], [6.06, 1.69, 10.01], [7.66, 1.75, 6.94], [14.41, 2.98, 5.46], [8.98, 3.92, 9.14], [8.02, 7.78, 2.68], [2.46, 10.63, 10.75], [13.7, 10.85, 14.29], [4.42, 3.37, 12.68], [6.69, 7.84, 10.84], [14.48, 3.45, 10.02], [0.92, 5.09, 8.77], [12.83, 2.71, 7.18], [9.2, 11.15, 4.91], [14.44, 7.13, 11.62], [6.24, 3.71, 11.21], [0.95, 11.8, 7.49], [7.76, 13.55, 8.97], [5.4, 7.18, 12.69], [4.6, 7.24, 4.65], [6.21, 14.12, 14.58], [9.75, 4.64, 1.64], [1.68, 0.98, 8.06], [2.9, 11.97, 0.5], [6.09, 5.27, 0.61], [14.2, 12.47, 12.59], [5.46, 2.21, 7.83], [9.88, 10.55, 11.97], [7.41, 13.63, 11.29], [11.59, 5.53, 4.29], [7.01, 9.36, 6.94], [3.82, 8.52, 1.35], [12.8, 11.4, 5.8], [13.36, 9.04, 10.77], [11.82, 3.13, 13.6], [14.38, 7.4, 13.95], [0.89, 6.5, 5.13], [14.46, 4.27, 1.83], [10.43, 10.38, 9.61], [8.44, 10.96, 0.51], [7.5, 2.52, 4.76], [9.03, 7.54, 13.62], [9.7, 3.04, 14.57], [1.95, 13.68, 4.86], [10.85, 8.36, 0.23], [3.15, 4.42, 9.17], [13.91, 7.5, 6.48]]}}, "density": {"method": "The volume that VASP's r²SCAN+rVV10 gave after the learned potential's quench.", "known_error": "It was about 4% under the measured density in 32 chalcogenide glasses and films.", "g_per_cm3": 3.9}, "thermal_conductivity": {"method": "Calculated by the harmonic theory of Allen and Feldman, in r²SCAN+rVV10 without spin, by our plane-wave PAW DFT code. That relaxed the cell's atoms again at its volume, to 0.003 eV/Å, and found its force constants by perturbation theory, at 300 eV and Γ. They were interpolated to 4×4×4 wavevectors, with the long-ranged forces of the Born charges. A mode's diffusivity sums its couplings to the others by the heat flux, and we gave that sum's delta function a Gaussian's standard deviation of 0.39 meV, which is four spacings of the lower half of the modes. The modes have Bose–Einstein statistics, and the structure is frozen at every temperature. Anharmonicity, the long free paths of sound waves, any electrons' heat and a film's interfaces are left out.", "known_error": "It usually reads low, and it failed its check on changes. For about 35 chalcogenide glasses and films at room temperature, it gave a median of about 0.75 of the measured value, and 0.6 to 1.15 for eight in ten. Most bulk selenides read about 0.7, as did Ge₂Sb₂Te₅, the best-measured film, while one laboratory's films and two Te-rich glasses mostly read high. It followed the changes among bulk Ge–Ga–Se glasses, but among like tellurides it did worse than assuming none. Other temperatures are unchecked, and many such glasses soften or crystallise below 600 K.", "at_300_k_w_per_m_k": 0.117, "along_x_y_and_z_at_300_k_w_per_m_k": [0.103, 0.121, 0.127], "by_temperature_w_per_m_k": {"100 K": 0.107, "150 K": 0.113, "200 K": 0.115, "250 K": 0.116, "300 K": 0.117, "400 K": 0.118, "500 K": 0.118, "600 K": 0.118}}, "dielectric_response": {"method": "Perturbation theory in r²SCAN+rVV10 by our DFT code, on one shifted k-point, with the ions' part from the harmonic modes at Γ. One soft mode can dominate that part in a cell.", "known_error": "These weren't checked against measurements, and defect levels in a quenched cell's gap can inflate them. In 99 chalcogenide cells the electronic constant was a median 6% above that of a method in VASP, and the static one 9%.", "electronic_dielectric_constant": 6.05, "static_dielectric_constant": 7.49, "mean_born_charges_e": {"Ge": 2.34, "S": -0.89, "Se": -0.39}}, "run_times": ["r²SCAN+rVV10 relaxation, perturbation theory with a field and Allen–Feldman sums in our DFT code (100 atoms): 1,162 s on 16 vCPUs (AMD EPYC)."]}